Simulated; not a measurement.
{"subject": "2H-MoSe₂ with Ta on 12.5% of the Mo sites (2.0×10²¹ cm⁻³)", "series": ["Dopants on 12.5% of the Mo sites of 2H-MoSe₂ (2.0×10²¹ cm⁻³)", "Ta on Mo in 2H-MoSe₂"], "host": {"name": "2H-MoSe₂", "space_group": "P6_3/mmc", "conventional_vectors_ang": {"a": [3.305, 0.0, 0.0], "b": [-1.653, 2.863, 0.0], "c": [0.0, 0.0, 13.093]}, "about": "Its lattice was relaxed beforehand in our DFT code, with r²SCAN+rVV10. It's the bulk layered crystal, and not a monolayer. Where the cell has several layers, only one holds a dopant.", "conduction_edge_at": "0.54 of the way from Γ to K", "valence_edge_at": "Γ"}, "cell": {"about": "One neutral dopant in a periodic cell with the undoped lattice, so the dopants form an ordered array, all of them substitutional, with no pairs, clusters or compensating defects. It doesn't show whether so much can be dissolved, or how much of it would be active in a real sample. In particular, one neutral dopant can't form a negative DX centre by taking another's electron.", "formula": "Mo7Se16Ta", "nearest_dopants_apart_ang": 6.6, "vectors_ang": [[3.305, -5.725, 0.0], [-6.611, 0.0, 0.0], [0.0, 0.0, -13.093]]}, "structure": {"method": "r²SCAN+rVV10 in VASP 6.6.1 (our patched build), on a k-mesh of 4×4×4, shifted off Γ, with our own optimiser. PBEsol first relaxed 6 starts with no symmetry in a cell of 72 atoms: the dopant on its site, with its neighbours moved out or in, with a bond broken in either of two ways, and shaken. r²SCAN+rVV10 then relaxed the lowest few there, each with the symmetry that it nearly had, and the best once more with no symmetry and a bond stretched. The lowest, and up to three others that might be lower at this concentration, were then relaxed in this cell. A form with less symmetry is taken only if it's lower by about 0.03 eV. In r²SCAN+rVV10, a dopant whose valence differs from the replaced atom's began with a moment, and unless one is given lost it, or was lower without it. A hybrid's own relaxation, which wasn't run, might trap a carrier that this leaves free.", "site": "Mo site, beside 6 Se", "point_group": "-6m2", "keeps_the_site's_symmetry": true, "dopant's_move_ang": 0.0, "bonds_ang": ["Se 2.554", "Se 2.554", "Se 2.554", "Se 2.554", "Se 2.554", "Se 2.554"], "the_replaced_atom's_bonds_ang": ["Se 2.530", "Se 2.530", "Se 2.530", "Se 2.530", "Se 2.530", "Se 2.530"], "atoms_near_the_dopant_ang": ["Ta 0.000 0.000 0.000", "Se 1.670 -0.964 1.675", "Se 1.670 -0.964 -1.675", "Se -1.670 -0.964 1.675", "Se -1.670 -0.964 -1.675", "Se 0.000 1.928 1.675", "Se 0.000 1.928 -1.675", "Mo -3.305 -0.001 0.000", "Mo -1.652 2.863 0.000", "Mo 1.652 2.863 0.000"]}, "lattice_strain": {"method": "r²SCAN+rVV10 in VASP 6.6.1 (our patched build): the doped cell's stress, less the undoped cell's and corrected for the plane waves' cutoff and the forces left on its atoms, over the host's stiffness. This is the strain that would free the cell, to first order, averaged over the dopant's orientations. It includes the free carriers' own effect. The bands below are at the undoped lattice, and the gap's further change is the undoped host's under this strain, in r²SCAN+rVV10.", "known_error": "Against measured lattices, for 17 dopants in Si, Ge, diamond, GaAs, GaSb and two oxides, the median error in the strain over the dopants' density was 0.25 Å³, or 9%, with every sign right, which passed our check. In those oxides, Nb's in SrTiO₃ was 1% too large, and Sn's in In₂O₃ 37% too small. It has no layered host. ", "mean_linear_strain_percent": 0.133, "by_axis_percent": {"across c": 0.724, "along c": -1.05}, "linear_strain_over_the_dopants'_density_ang3": 0.66, "gap's_further_change_eV": -0.065}, "bands": {"method": "Each method is a self-consistent run in VASP 6.6.1 (our patched build) on the structure above, with a Gaussian smearing of 0.08 eV and no spin–orbit coupling. Our own script unfolds its orbitals by projecting them on the host's Bloch states. A doped cell's band edge is where most of the weight of the host's edge state has gone, so the dopant's own states may lie in the gap beyond it. Where the dopant splits degenerate states, an edge or valley is the mean of those that fold onto one k-point of the cell. Changes are from the same cell with no dopant, and an edge's own shift is against the mean potential at the cores of the host's atoms beyond the dopant's neighbours. A share on an atom is that of the weight within all the atoms' spheres. Carriers count as free where over half of their orbital (or 35%, if that gives a whole number of them) lies on the host's few states nearest the edge, or nearly all on its nearest dozen, and the edge itself holds some. Two filled orbitals that share one such state evenly count as one. The plane waves reach 330 eV, with the PAW files Mo_sv, Se_GW and Ta_pv. The undoped host's Fermi surface for that many carriers comes from fine k-meshes of its primitive cell, in the same method, at 0 K, and gives the rigid bands' values. The unfolded band's shift and slope at 4 pairs of k-points then give the values with the dopant, and those with the same carriers in a uniform background in its place. Those points lie away from the array's Bragg planes, on HSE06's surface for the nearest of 0.5, 1, 2 or 3 carriers in the cell. An ordered array also slows an orbital just by mixing in the host's states that it folds nearby, as a random alloy wouldn't. So the slope is divided by that which the same mixture of up to 14 of the nearest would have in the rigid bands. The Fermi level and the edges keep the array's repulsion between those states, except among nearly level ones, whose mean is taken. The optical mass is ne²/ε₀ωp², with ωp unscreened, so a measured plasma edge lies lower by about √ε∞. It has no enhancement by phonons. None of these functionals has the carriers' dynamical screening, which narrows a real doped crystal's gap, and only the hybrid has part of their exchange.", "known_error": "The masses missed our check against measured plasma energies: for 10 pairs of host and dopant, HSE06's median error was 32%, and the meta-GGAs' 19 to 34%. In HSE06, Mo in In₂O₃ got no mass, and counts as a miss. P in Ge was within 1%, Sn in In₂O₃ about 10% too light, C in GaAs 45% too heavy, and Nb in SrTiO₃ 65% too light. Two labs' masses for Al in ZnO themselves differ by a factor of 1.8. The rise of the absorption edge, or of the Fermi level over the valence edge, missed our check: for 10 donors in oxides and GaN, HSE06's was always above the measured one, by a median of 0.24 eV, or 82%, and the meta-GGAs' by 0.23 to 0.29 eV. It had the right order in 39 of the 41 pairs of one lab's samples that differ by over 0.05 eV. The gap's narrowing by carriers missed our check: for Si in β-Ga₂O₃ and Zn in GaAs, HSE06 gave only about 12% of that inferred from measurements, and the meta-GGAs about 5%. In our tests on F in ZnO and Al in Si, a cutoff of 620 eV with finer grids moved the meta-GGAs' change of gap, Fermi level and mass by at most 1%. For Al in 54 atoms of Si, a finer k-mesh moved HSE06's by 3%, 1% and under 1%. The array's shape matters. For 147 dopants in two shapes of cell, scaled to one concentration, r²SCAN's change of gap differed by a median of 0.012 eV (28% of it), and for one in ten by over 0.04 eV, or more than its own size. Between two shapes of cell, for 120 donors and acceptors in r²SCAN, the dopant's effect on the Fermi level differed by a median of 0.006 eV (2% of its depth), and for one in ten by over 0.04 eV (9%). Its effect on the mass differed by under 4% of the mass for nine in ten. ", "HSE06, a screened hybrid": {"k_mesh": "3×3×3, through Γ", "spin": "It was started with a moment, and the array's moments are all parallel. An edge's level is the two spins' mean.", "outcome": "Each dopant gives 1 free hole to the host's valence band, or 2.0×10²¹ cm⁻³.", "moment_bohr_magnetons": {"in_the_dopant's_sphere": 0.05, "in_its_neighbours'": 0.01}, "undoped_gap_eV": 1.388, "gap_change_eV": -0.148, "conduction_edge": {"shift_eV": 0.1, "weight_kept_percent": 93, "on_the_dopant_percent": 1.8, "split_in_the_minority_spin_between": [{"shift_eV": 0.082, "weight_percent": 77}, {"shift_eV": 0.229, "weight_percent": 15}], "minority_spin_over_majority_eV": 0.022}, "valence_edge": {"shift_eV": 0.248, "weight_kept_percent": 88, "on_the_dopant_percent": 8.6, "split_in_the_minority_spin_between": [{"shift_eV": -0.744, "weight_percent": 9}, {"shift_eV": 0.322, "weight_percent": 88}], "minority_spin_over_majority_eV": 0.148}, "next_valleys": [{"band": "conduction", "at": "0.25 of the way from K to H", "from_the_edge_when_undoped_eV": 0.171, "change_eV": 0.027}, {"band": "valence", "at": "K", "from_the_edge_when_undoped_eV": 0.274, "change_eV": 0.066}], "free_holes": {"with_the_dopant": {"optical_mass_in_electron_masses": 0.892, "unscreened_plasma_energy_eV": 1.77}, "undoped_in_a_uniform_background": {"gap_change_eV": -0.051, "fermi_level_below_the_valence_edge_eV": 0.482, "optical_mass_in_electron_masses": 0.935, "unscreened_plasma_energy_eV": 1.72}, "undoped_with_rigid_bands": {"fermi_level_below_the_valence_edge_eV": 0.461, "optical_mass_in_electron_masses": 0.967, "optical_mass_by_axis": {"across c": 0.814, "along c": 1.55}, "unscreened_plasma_energy_eV": 1.7, "states_at_the_fermi_level_per_eV_cm3": 1.3e+22}}, "band_at_the_fermi_surface": {"slope_over_the_undoped_band's": 1.09, "at_each_pair_of_k_points": [1.12, 1.06, 1.1, 1.09], "with_only_the_seven_nearest_put_down_to_the_array": 1.08, "with_the_array's_own_slowing": 0.91, "weight_kept_percent": 87, "on_the_dopant_percent": 6.7, "mostly_in_its_shell": "d", "on_the_replaced_atom_when_undoped_percent": 9.2}, "notes": ["It's given no Fermi level with the dopant, since in such layered cells the sampled k-points often disagree with the cell's own k-mesh. Its mass rests on the same points, and so is uncertain."]}, "r²SCAN, a meta-GGA": {"k_mesh": "6×6×6, shifted off Γ", "spin": "It was started with a moment, and lost it.", "outcome": "Each dopant gives 1 free hole to the host's valence band, or 2.0×10²¹ cm⁻³.", "undoped_gap_eV": 0.998, "gap_change_eV": -0.081, "conduction_edge": {"shift_eV": 0.098, "weight_kept_percent": 92, "on_the_dopant_percent": 1.7, "split_between": [{"shift_eV": 0.075, "weight_percent": 77}, {"shift_eV": 0.202, "weight_percent": 14}]}, "valence_edge": {"shift_eV": 0.179, "weight_kept_percent": 91, "on_the_dopant_percent": 8.6}, "next_valleys": [{"band": "conduction", "at": "0.25 of the way from K to H", "from_the_edge_when_undoped_eV": 0.179, "change_eV": 0.023}, {"band": "valence", "at": "K", "from_the_edge_when_undoped_eV": 0.323, "change_eV": 0.042}], "free_holes": {"with_the_dopant": {"optical_mass_in_electron_masses": 1.03, "unscreened_plasma_energy_eV": 1.64}, "undoped_in_a_uniform_background": {"gap_change_eV": 0.016, "fermi_level_below_the_valence_edge_eV": 0.464, "optical_mass_in_electron_masses": 1.07, "unscreened_plasma_energy_eV": 1.61}, "undoped_with_rigid_bands": {"fermi_level_below_the_valence_edge_eV": 0.466, "optical_mass_in_electron_masses": 1.04, "optical_mass_by_axis": {"across c": 0.903, "along c": 1.51}, "unscreened_plasma_energy_eV": 1.63, "states_at_the_fermi_level_per_eV_cm3": 1.3e+22}, "rigid_bands'_change_with_spin_orbit_coupling": {"fermi_level's_depth_eV": -0.015, "optical_mass_percent": 5}}, "band_at_the_fermi_surface": {"slope_over_the_undoped_band's": 1.01, "at_each_pair_of_k_points": [0.98, 0.92, 1.05, 1.05], "with_only_the_seven_nearest_put_down_to_the_array": 1.01, "with_the_array's_own_slowing": 0.85, "weight_kept_percent": 86, "on_the_dopant_percent": 6.8, "mostly_in_its_shell": "d", "on_the_replaced_atom_when_undoped_percent": 9.3}, "notes": ["It's given no Fermi level with the dopant, since the sampled k-points put it 0.52 eV into the band, but the cell's own k-mesh 0.40 eV.", "It may also have a state with a moment, as another method does. Their energies weren't compared."]}, "TASK, a meta-GGA made for band gaps": {"k_mesh": "6×6×6, shifted off Γ", "spin": "It was started with a moment, and the array's moments are all parallel. An edge's level is the two spins' mean.", "outcome": "Each dopant gives 1 free hole to the host's valence band, or 2.0×10²¹ cm⁻³.", "moment_bohr_magnetons": {"in_the_dopant's_sphere": 0.04, "in_its_neighbours'": -0.01}, "undoped_gap_eV": 1.223, "gap_change_eV": -0.109, "conduction_edge": {"shift_eV": 0.088, "weight_kept_percent": 90, "on_the_dopant_percent": 1.2, "split_in_the_minority_spin_between": [{"shift_eV": 0.077, "weight_percent": 75}, {"shift_eV": 0.199, "weight_percent": 14}], "minority_spin_over_majority_eV": 0.022}, "valence_edge": {"shift_eV": 0.197, "weight_kept_percent": 89, "on_the_dopant_percent": 9.0, "split_in_the_minority_spin_between": [{"shift_eV": -0.686, "weight_percent": 8}, {"shift_eV": 0.225, "weight_percent": 89}], "minority_spin_over_majority_eV": 0.055}, "next_valleys": [{"band": "conduction", "at": "0.25 of the way from K to H", "from_the_edge_when_undoped_eV": 0.032, "change_eV": 0.04}, {"band": "valence", "at": "K", "from_the_edge_when_undoped_eV": 0.33, "change_eV": 0.055}], "free_holes": {"with_the_dopant": {"optical_mass_in_electron_masses": 0.975, "unscreened_plasma_energy_eV": 1.69}, "undoped_in_a_uniform_background": {"gap_change_eV": 0.012, "fermi_level_below_the_valence_edge_eV": 0.479, "optical_mass_in_electron_masses": 1.03, "unscreened_plasma_energy_eV": 1.65}, "undoped_with_rigid_bands": {"fermi_level_below_the_valence_edge_eV": 0.478, "optical_mass_in_electron_masses": 1.01, "optical_mass_by_axis": {"across c": 0.855, "along c": 1.58}, "unscreened_plasma_energy_eV": 1.66, "states_at_the_fermi_level_per_eV_cm3": 1.4e+22}}, "band_at_the_fermi_surface": {"slope_over_the_undoped_band's": 1.03, "at_each_pair_of_k_points": [1.06, 0.95, 1.06, 1.05], "with_only_the_seven_nearest_put_down_to_the_array": 1.03, "with_the_array's_own_slowing": 0.84, "weight_kept_percent": 83, "on_the_dopant_percent": 6.7, "mostly_in_its_shell": "d", "on_the_replaced_atom_when_undoped_percent": 9.5}, "notes": ["It's given no Fermi level with the dopant, since the sampled k-points put it 0.54 eV into the band, but the cell's own k-mesh 0.41 eV."]}, "LAK, a meta-GGA made for gaps and bonding": {"k_mesh": "6×6×6, shifted off Γ", "spin": "It was started with a moment, and the array's moments are all parallel. An edge's level is the two spins' mean.", "outcome": "Each dopant gives 1 free hole to the host's valence band, or 2.0×10²¹ cm⁻³.", "moment_bohr_magnetons": {"in_the_dopant's_sphere": 0.04, "in_its_neighbours'": 0.01}, "undoped_gap_eV": 1.062, "gap_change_eV": -0.09, "conduction_edge": {"shift_eV": 0.099, "weight_kept_percent": 92, "on_the_dopant_percent": 1.6, "split_in_the_minority_spin_between": [{"shift_eV": 0.089, "weight_percent": 77}, {"shift_eV": 0.217, "weight_percent": 14}], "minority_spin_over_majority_eV": 0.023}, "valence_edge": {"shift_eV": 0.19, "weight_kept_percent": 90, "on_the_dopant_percent": 8.3, "split_in_the_minority_spin_between": [{"shift_eV": -0.705, "weight_percent": 7}, {"shift_eV": 0.223, "weight_percent": 90}], "minority_spin_over_majority_eV": 0.066}, "next_valleys": [{"band": "conduction", "at": "0.25 of the way from K to H", "from_the_edge_when_undoped_eV": 0.172, "change_eV": 0.022}, {"band": "valence", "at": "K", "from_the_edge_when_undoped_eV": 0.315, "change_eV": 0.051}], "free_holes": {"with_the_dopant": {"optical_mass_in_electron_masses": 1.02, "unscreened_plasma_energy_eV": 1.65}, "undoped_in_a_uniform_background": {"gap_change_eV": 0.002, "fermi_level_below_the_valence_edge_eV": 0.471, "optical_mass_in_electron_masses": 1.07, "unscreened_plasma_energy_eV": 1.62}, "undoped_with_rigid_bands": {"fermi_level_below_the_valence_edge_eV": 0.464, "optical_mass_in_electron_masses": 1.05, "optical_mass_by_axis": {"across c": 0.9, "along c": 1.55}, "unscreened_plasma_energy_eV": 1.63, "states_at_the_fermi_level_per_eV_cm3": 1.3e+22}}, "band_at_the_fermi_surface": {"slope_over_the_undoped_band's": 1.02, "at_each_pair_of_k_points": [0.97, 0.96, 1.06, 1.06], "with_only_the_seven_nearest_put_down_to_the_array": 1.02, "with_the_array's_own_slowing": 0.84, "weight_kept_percent": 83, "on_the_dopant_percent": 6.8, "mostly_in_its_shell": "d", "on_the_replaced_atom_when_undoped_percent": 9.4}, "notes": ["It's given no Fermi level with the dopant, since the sampled k-points put it 0.52 eV into the band, but the cell's own k-mesh 0.39 eV."]}}, "run_times": ["PBEsol relaxation of a doped cell in VASP, 6 runs (72 atoms): 546 to 1,837 s each on 16 vCPUs (AMD EPYC).", "r²SCAN+rVV10 relaxation of a doped cell in VASP, 2 runs (72 atoms): 1,138 to 2,893 s each on 32 vCPUs (AMD EPYC, Intel Xeon).", "r²SCAN+rVV10 relaxation of a doped cell in VASP (24 atoms): 488 s on 16 vCPUs (Intel Xeon).", "r²SCAN+rVV10 stress of the doped cell in VASP (24 atoms): 655 s on 16 vCPUs (Intel Xeon).", "r²SCAN+rVV10 stress of the undoped cell in VASP (24 atoms): 398 s on 16 vCPUs (Intel Xeon).", "r²SCAN bands of the doped cell in VASP (24 atoms): 602 s on 16 vCPUs (AMD EPYC).", "r²SCAN bands of the undoped cell in VASP (24 atoms): 236 s on 16 vCPUs (Intel Xeon).", "r²SCAN bands of the undoped cell with carriers in a uniform background in VASP (24 atoms): 290 s on 16 vCPUs (AMD EPYC).", "TASK bands of the doped cell in VASP (24 atoms): 482 s on 16 vCPUs (Intel Xeon).", "TASK bands of the undoped cell in VASP (24 atoms): 282 s on 16 vCPUs (AMD EPYC).", "TASK bands of the undoped cell with carriers in a uniform background in VASP (24 atoms): 294 s on 16 vCPUs (AMD EPYC).", "LAK bands of the doped cell in VASP (24 atoms): 602 s on 16 vCPUs (AMD EPYC).", "LAK bands of the undoped cell in VASP (24 atoms): 265 s on 16 vCPUs (AMD EPYC).", "LAK bands of the undoped cell with carriers in a uniform background in VASP (24 atoms): 400 s on 16 vCPUs (AMD EPYC).", "HSE06 bands of the doped cell in VASP (24 atoms): 5,511 s on 32 vCPUs (AMD EPYC).", "HSE06 bands of the undoped cell in VASP (24 atoms): 3,048 s on 32 vCPUs (AMD EPYC).", "HSE06 bands of the undoped cell with carriers in a uniform background in VASP (24 atoms): 2,739 s on 32 vCPUs (AMD EPYC)."]}